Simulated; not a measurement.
{"formula": "Co(NH3)3(CN)3", "space_group": "R-3", "property": "refractive index and optical absorption", "method": {"name": "r²SCAN+rVV10 by independent particles, moved to HSE06's gap, without excitons, local fields, phonons or spin–orbit coupling", "program": "dft"}, "notes": ["The onsets rest on HSE06's gap, which is too narrow in such crystals, and leave out excitons, which lower a real edge and so take back much of that error, or reverse it. In our two tests, that gap lay 0.3 and 0.4 eV above the measured edge of absorption.", "Coordinates of k are in the reciprocal axes of the conventional cell.", "The remaining notes are on the crystal's structure and ground state.", "In a crystal of molecules, the gap in r²SCAN+rVV10 was typically 35 to 45% narrower than by G₀W₀ in our tests.", "r²SCAN puts the magnetic metals Cr, Fe and Co too low in energy beside many of their compounds, so this crystal's energy above the hull may be too high."], "caution": "Some of these results are doubtful; see the notes after them.", "values": {"refractive_index_at_long_wavelengths": 1.65, "electronic_permittivity": 2.73, "refractive_index_at_589_nm": 1.67, "refractive_index_at_589_nm_by_polarisation": {"across c": 1.67, "along c": 1.68}, "birefringence_at_long_wavelengths": 0.008, "birefringence_at_589_nm": 0.008, "abbe_number": 53, "onset_of_direct_absorption_at_1_per_μm_eV": 6.46, "onset_above_band_gap_eV": 0.5, "onset_of_direct_absorption_at_10_per_μm_eV": 6.75, "direct_absorption_at_589_nm_per_μm": 0, "efficiency_of_an_ideal_solar_cell_0.5_μm_thick_by_direct_absorption_percent": 0.0}, "structure": {"cell": {"a": 10.746, "c": 10.573}, "sites": [["Co", "3a", 0, 0, 0], ["Co", "3b", 0, 0, 0.5], ["C", "18f", 0.0144, 0.1495, 0.1006], ["N", "18f", 0.0249, 0.1595, 0.6081], ["N", "18f", 0.0249, 0.2424, 0.1646], ["H", "18f", 0.0111, 0.7779, 0.4337], ["H", "18f", 0.0307, 0.8755, 0.3091], ["H", "18f", 0.0983, 0.871, 0.6331]], "relaxed_in": "r²SCAN+rVV10", "starting_structure": "a measured one from the Crystallography Open Database"}, "ground_state": {"method": "r²SCAN+rVV10", "program": "dft", "energy_above_hull_meV_per_atom": 64, "magnetic_order": "none"}, "notes_on_the_results": {"notes": ["The shift to HSE06's gap, of 2.26 eV, is probably set by d or f levels. It would then be false for the other transitions, and this spectrum far from the real one.", "Every transition is moved up by 2.26 eV, which makes the least direct gap 5.96 eV, as in HSE06. That is also its band gap.", "The transition across r²SCAN+rVV10's least direct gap, at the zone-boundary point k = (0.5, 0.5, 0), is forbidden or nearly so: its Kane energy 2|p|²/m is under 0.01 eV. The first transition at that point whose mean Kane energy is 1 eV or more lies 2.14 eV higher.", "Direct absorption that is under 1 per μm, but can still matter in a thick piece, begins at the least direct gap of 5.96 eV.", "The polarisations' onsets lie close together: their spread, from where one reaches 1 per μm to where all do, is 0.02 eV.", "Up to 13 eV, the mean ε₂, smoothed by 0.1 eV, has 6 peaks, of which the lowest in energy and the most prominent are 0.28 at 6.6 eV, 7.0 at 8.2 eV, 5.6 at 9.5 eV and 3.7 at 10.9 eV.", "Spin–orbit coupling, which is left out, narrows the band gap by 0.07 eV, and may move the onsets by as much.", "If this gap lies between the filled and the empty d levels of Co, HSE06 may overstate it, since in pyrite it sets such levels over 1 eV farther apart than GW does (Zhang and Jiang, 2021, Front. Chem. 9, 747972). The onsets would then be too high, and the index too low."], "on_the_method": {"known_error": "In our test on pyrite, in which so large a shift was set by d levels, this method put the edge of absorption over 1 eV too high."}}, "run_times": {"this_property": ["HSE06 single point with band energies (38 atoms, 3×3×3 k-mesh, bands at 4 k-points): 19 s on 16 vCPUs (AMD EPYC).", "r²SCAN+rVV10 single point with independent-particle optics (38 atoms, 54 k-points, 167 bands, k·p interpolation between the k-points): 35 s on 16 vCPUs (Intel Xeon).", "r²SCAN+rVV10 single point with independent-particle optics (38 atoms, 54 k-points, 1 k-point for the optics, 67 empty bands): 34 s on 16 vCPUs (Intel Xeon).", "Together these used 23 vCPU-minutes."]}}